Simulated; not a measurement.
{"formula": "La7CoPt4", "space_group": "Cm", "property": "plasma frequency and Fermi velocity", "method": {"name": "r²SCAN", "program": "The DFT code and BoltzTraP2 26.3.1", "known_error": "In our tests on 28 metals, its plasma frequencies missed the measured ones by 13% in the median and were mostly too high, most of all in the magnets Fe and FeSn, at 1.7 and 2.6 times the measured."}, "notes": ["BoltzTraP2 interpolated the bands from 3692 irreducible k-points. The sums over the Fermi surface are at 300 K, without spin–orbit coupling. The plasma frequency is Drude's, unscreened. All electrons are taken to have one mean free path λ, which isn't calculated. Correlations that make electrons heavier are left out.", "The remaining notes are on the crystal's structure and ground state.", "r²SCAN puts the magnetic metals Cr, Fe and Co too low in energy beside many of their compounds, so one that has been made can seem unstable, most of all where that element is among its competing phases."], "values": {"plasma_frequency_eV": 2.23, "rms_fermi_velocity_1e5_m_per_s": 2.8, "resistivity_times_mean_free_path_1e-16_ohm_m2": 29.6, "lowest_plasma_frequency_eV": 2.06, "highest_plasma_frequency_eV": 2.35, "resistivity_times_mean_free_path_along_best_axis_1e-16_ohm_m2": 26.8, "resistivity_times_mean_free_path_along_worst_axis_1e-16_ohm_m2": 34.2}, "structure": {"cell": {"a": 13.845, "b": 4.106, "c": 12.607, "beta": 105.44}, "sites": [["La", "2a", 0, 0, 0], ["La", "2a", 0.0696, 0, 0.3086], ["La", "2a", 0.2239, 0, 0.8721], ["La", "2a", 0.3819, 0, 0.4147], ["La", "2a", 0.4733, 0, 0.7301], ["La", "2a", 0.687, 0, 0.5814], ["La", "2a", 0.7655, 0, 0.1395], ["Co", "2a", 0.6175, 0, 0.9359], ["Pt", "2a", 0.0313, 0, 0.5452], ["Pt", "2a", 0.4232, 0, 0.1761], ["Pt", "2a", 0.7258, 0, 0.361], ["Pt", "2a", 0.8438, 0, 0.7917]], "relaxed_in": "r²SCAN", "starting_structure": "a calculated one from the Alexandria database"}, "ground_state": {"method": "r²SCAN", "program": "dft", "energy_above_hull_meV_per_atom": 57, "magnetic_order": "none"}, "notes_on_the_results": {"notes": ["The plasma frequency is 2.35 eV at 3° from [101], 2.27 at 8° from [10−1] and 2.06 along b, with a root mean square of 2.23. On their own k-mesh, these sums have 0.70 states per eV and atom at the Fermi level.", "The resistivity times λ is 26.8 × 10⁻¹⁶ Ω m² at 2° from [101], 28.7 at 8° from [10−1] and 34.2 along b, with a harmonic mean of 29.6."]}, "run_times": {"this_property": ["r²SCAN single point with band energies, 13 runs (12 atoms, 150 k-points): from 31 s (bands at 64 k-points) to 5.8 min (bands at 667 k-points) on 16 vCPUs, summing to 30 min.", "BoltzTraP2, band interpolation and Boltzmann transport, 4 runs (12 atoms, 8 bands): from 3 s (64 irreducible k-points) to 8 s (1,334 irreducible k-points) on 4 vCPUs (AMD EPYC), summing to 17 s.", "BoltzTraP2, band interpolation and Boltzmann transport (12 atoms, 8 bands, 3,692 irreducible k-points): 53 s on 32 vCPUs (AMD EPYC).", "Together these used 8.4 vCPU-hours."]}}